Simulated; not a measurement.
{"formula": "C12H19NNiSi", "space_group": "P-1", "property": "relaxed structure and formation energy", "method": {"name": "r²SCAN+rVV10", "program": "dft", "known_error": "On molecular and organic crystals with hydrogen in our tests, none with a Hubbard U, it put 14 formation energies 0.1 eV per atom below their measured enthalpies, and made volumes 5% too small, on average. Its competing phases and elements may have used any of our builds. Put on one zero, their energies agreed within 0.13 meV per atom in nine of ten, but about one magnetic run in fifty ended in another state."}, "notes": ["The hull is built from a list of measured and predicted phases of these elements, in the same method. Most of those were relaxed by a learned potential and then loosely by DFT, which in a few left the potential's cell as it was.", "In our tests the cohesive energies of 22 transition metals missed by 0.4 eV per atom on average, and a compound carries its elements' errors in proportion.", "The formation energy leaves out zero-point energy, which matters with so much hydrogen.", "The cohesive energy is relative to free atoms, and not to free molecules.", "An organic compound can lie far above the hull and still keep, since its bonds change only over high barriers.", "The groups are judged by their atoms' distances, and leave out bonds to metals.", "A label such as H1 counts that element's sites, in the structure's order.", "Our list of phases has no other structure of this formula, so none was compared.", "In a crystal of molecules, the gap in r²SCAN+rVV10 was typically 35 to 45% narrower than by G₀W₀ in our tests."], "structure": {"cell": {"a": 6.622, "b": 8.465, "c": 11.24, "alpha": 99.29, "beta": 91.02, "gamma": 93.64}, "sites": [["N", "2i", 0.2469, 0.2256, 0.2478], ["H", "2i", 0.0031, 0.0752, 0.8853], ["H", "2i", 0.0444, 0.5251, 0.405], ["H", "2i", 0.0521, 0.1762, 0.4439], ["H", "2i", 0.0724, 0.9904, 0.3471], ["H", "2i", 0.124, 0.7208, 0.3803], ["H", "2i", 0.2127, 0.0332, 0.4857], ["H", "2i", 0.2379, 0.2218, 0.7093], ["H", "2i", 0.2704, 0.5575, 0.3284], ["H", "2i", 0.2921, 0.9997, 0.9698], ["H", "2i", 0.3307, 0.5015, 0.0137], ["H", "2i", 0.3458, 0.386, 0.4702], ["H", "2i", 0.3779, 0.4085, 0.7246], ["H", "2i", 0.3531, 0.3081, 0.8499], ["H", "2i", 0.3996, 0.9357, 0.2346], ["H", "2i", 0.3972, 0.9138, 0.7465], ["H", "2i", 0.4626, 0.018, 0.6265], ["H", "2i", 0.432, 0.6494, 0.6138], ["H", "2i", 0.4857, 0.7538, 0.4924], ["H", "2i", 0.5027, 0.7389, 0.906], ["Ni", "2i", 0.0708, 0.6881, 0.9066], ["Si", "2i", 0.0314, 0.4362, 0.8075], ["C", "2i", 0.1066, 0.8436, 0.0759], ["C", "2i", 0.113, 0.261, 0.1881], ["C", "2i", 0.1187, 0.6819, 0.0935], ["C", "2i", 0.116, 0.5937, 0.3407], ["C", "2i", 0.1555, 0.0851, 0.41], ["C", "2i", 0.2638, 0.8842, -0.0022], ["C", "2i", 0.2812, 0.6216, 0.0196], ["C", "2i", 0.2732, 0.3351, 0.7705], ["C", "2i", 0.3317, 0.1594, 0.3471], ["C", "2i", 0.3748, 0.7478, 0.9644], ["C", "2i", 0.4466, 0.2948, 0.4331], ["C", "2i", 0.4767, 0.0327, 0.2981]], "relaxed_in": "r²SCAN+rVV10", "before_relaxation": {"source": "a measured one from the Crystallography Open Database", "space_group": "P-1", "cell": {"a": 6.583, "b": 8.745, "c": 11.482, "alpha": 100.36, "beta": 90.35, "gamma": 93.19}, "sites": [["N", "2i", 0.2285, 0.2192, 0.2517], ["H", "2i", 0.0042, 0.097, 0.8858], ["H", "2i", 0.0466, 0.5319, 0.3877], ["H", "2i", 0.081, 0.1608, 0.4491], ["H", "2i", 0.0991, 0.9999, 0.3589], ["H", "2i", 0.1195, 0.7036, 0.3696], ["H", "2i", 0.2411, 0.0395, 0.4753], ["H", "2i", 0.2505, 0.2359, 0.7278], ["H", "2i", 0.2522, 0.5593, 0.3187], ["H", "2i", 0.2778, 0.9765, 0.9817], ["H", "2i", 0.3205, 0.5192, 0.0071], ["H", "2i", 0.3494, 0.3755, 0.4558], ["H", "2i", 0.3587, 0.4018, 0.719], ["H", "2i", 0.3597, 0.3405, 0.8422], ["H", "2i", 0.4105, 0.9602, 0.2327], ["H", "2i", 0.4133, 0.904, 0.7557], ["H", "2i", 0.4479, 0.0003, 0.6508], ["H", "2i", 0.4502, 0.6534, 0.6214], ["H", "2i", 0.4861, 0.7375, 0.5099], ["H", "2i", 0.4897, 0.7436, 0.9231], ["Ni", "2i", 0.0676, 0.6848, 0.9088], ["Si", "2i", 0.035, 0.438, 0.8107], ["C", "2i", 0.0961, 0.8359, 0.0793], ["C", "2i", 0.1102, 0.259, 0.189], ["C", "2i", 0.1112, 0.6789, 0.0934], ["C", "2i", 0.1137, 0.5929, 0.3337], ["C", "2i", 0.1749, 0.0833, 0.4131], ["C", "2i", 0.255, 0.8778, 0.0044], ["C", "2i", 0.2785, 0.623, 0.0202], ["C", "2i", 0.2804, 0.3426, 0.7701], ["C", "2i", 0.336, 0.1609, 0.3445], ["C", "2i", 0.3715, 0.7479, 0.9703], ["C", "2i", 0.4472, 0.2987, 0.4244], ["C", "2i", 0.4845, 0.0438, 0.2876]]}}, "values": {"formation_energy_eV_per_atom": -0.068, "energy_above_hull_meV_per_atom": 194, "cohesive_energy_eV_per_atom": 4.52, "band_gap_eV": 2.72, "gap_is_direct": false, "least_direct_gap_eV": 2.73, "density_g_per_cm3": 1.41, "volume_Å3_per_atom": 9.12, "magnetic_order": "none", "covalent_groups_of_non_metals_per_formula_unit": {"C5H9N": 1, "C7H10Si": 1}, "dimensions_of_bonding": 0, "is_polar": false, "nearest_neighbours_Å": {"H–C": 1.08, "N–C": 1.18, "C–C": 1.41, "Ni–C": 1.72, "Si–C": 1.87}, "neighbours": {"N": "2 C at 1.18 and 1.45 Å (154° apart)", "H1, H2, H3, H4, H5, H6, H7, H8, H9, H10, H11, H12, H13, H14, H15, H16, H17, H18 and H19": "1 C at 1.08 to 1.10 Å", "Ni": "6 C (1 at 1.72 and 5 at 2.03 to 2.14 Å) and 1 Si at 2.24 Å", "Si": "3 C (1 at 1.87, 1 at 1.88 and 1 at 1.89 Å) and 1 Ni at 2.24 Å [SiC₃, with angles of 104, 105 and 108°]", "C1, C6, C7 and C10": "1 H at 1.08 Å, 2 C at 1.41 to 1.44 Å (C–C–C 107 to 110°) and 1 Ni at 2.03 to 2.14 Å", "C2": "1 N at 1.18 Å and 1 Ni at 1.72 Å (N–C–Ni 176°)", "C3": "2 C at 1.42 and 1.44 Å (105° apart), 1 Si at 1.87 Å and 1 Ni at 2.13 Å", "C4 and C8": "3 H at 1.09 to 1.10 Å and 1 Si at 1.88 to 1.89 Å", "C5, C11 and C12": "3 H at 1.09 Å and 1 C at 1.53 Å", "C9": "1 N at 1.45 Å and 3 C at 1.53 Å"}, "lowest_mixture_of_other_formulas": [{"formula": "CH4", "space_group": "I-43m", "share_of_atoms": 0.699, "formation_energy_eV_per_atom": -0.258, "structure_is_from": "the Materials Project"}, {"formula": "C", "share_of_atoms": 0.213}, {"formula": "Si3N4", "space_group": "P6_3/m", "share_of_atoms": 0.051, "formation_energy_eV_per_atom": -1.343, "structure_is_from": "the Materials Project"}, {"formula": "Ni3Si", "space_group": "Pm-3m", "share_of_atoms": 0.029, "formation_energy_eV_per_atom": -0.45, "structure_is_from": "the Materials Project"}, {"formula": "Ni", "share_of_atoms": 0.007}], "energy_above_that_mixture_meV_per_atom": 194}, "measured": ["Measured at 100 K: a = 6.583 Å, b = 8.745 Å, c = 11.482 Å, α = 100.36°, β = 90.35° and γ = 93.19° (Braunschweig et al., Organometallics, 2007; COD 4074098). The relaxed volume is 4.4% smaller. In the measured cell, the relaxed fractional coordinates put every atom but H within 0.18 Å of its measured place, and every H within 0.36 Å. A measured place of H is often rough, above all where it was found with X-rays, which hardly see H and put it too near the atom that it is bonded to."], "notes_on_the_results": {"notes": ["DFT reaches this structure both by itself and after a learned potential has taken the relaxation's first steps. No distortion of lower symmetry was looked for, except any that an order of spins or orbitals brings, so the crystal may be unstable against one.", "The strongest bonds, judged by their lengths, form separate Ni₂Si₂C₂₄N₂H₃₈ groups, and the shortest contact between those is H–H at 2.27 Å. Between atoms other than H it is C–C at 3.34 Å.", "The formation energy is relative to N₂ molecules, H₂ molecules, ferromagnetic fcc Ni, diamond Si and graphite.", "No moments survive from a start with parallel spins.", "The band gap is indirect, from the zone-boundary point k = (0.5, −0.5, 0.5) to the zone-boundary point k = (0, 0.5, 0). The least direct gap lies at the zone-boundary point k = (0.5, −0.5, 0.5). Here k is in the reciprocal axes of the conventional cell."]}, "run_times": {"relaxation_and_ground_state": ["The learned potential PET-OMat, first guess at the structure, which DFT may not use (68 atoms): 44 s on 4 vCPUs (AMD EPYC).", "r²SCAN+rVV10 single point, 2 runs (68 atoms, 18 k-points, spin-polarised): 16 s each on 16 vCPUs (AMD EPYC).", "r²SCAN+rVV10 relaxation, 4 runs (68 atoms): from 12 s (18 k-points, 2 steps) to 34 s (18 k-points, 11 steps) on 16 vCPUs (AMD EPYC), summing to 1.7 min.", "r²SCAN+rVV10 single point with band energies, 2 runs (68 atoms, 18 k-points): 15 s (bands at 30 k-points) and 25 s (bands at 79 k-points) on 16 vCPUs (AMD EPYC).", "Together these used 49 vCPU-minutes."]}}